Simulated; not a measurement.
{"formula": "NaGa4", "space_group": "I4/mmm", "property": "orbital make-up of the electronic states", "method": {"name": "r²SCAN, with Löwdin's projections of the states", "program": "our DFT code", "known_error": "In our tests on 61 crystals, our DFT code and VASP agreed within 0.05 eV on a centre and 1 point on a share nine times in ten, but another choice of orbitals often changes a share by 10 to 60% of itself, and typically moves a centre by 0.1 eV, or by 0.3 for an early metal's d and 0.7 for a metal's p."}, "notes": ["Our DFT code projects the states on free atoms' orbitals, made orthogonal by Löwdin's method, and our own script averages over energy, so counts and shares are approximate.", "A shell's centre is the mean energy of the middle 80% of its filled states, over all its element's atoms, and its marks are the means around their 10% and 90% points. Its count includes its share of the bonds, so a formally empty shell has one too.", "Energies are from the Fermi level, and states are counted down to −17 eV. A shell may have gaps between its marks, so its centre is a mean and needn't be a level. Weight in a distant band can pull a mark far out, and the centre too.", "Densities of states are of both spins, and are converged to about 5%, except beside narrow peaks and in dips. Those at the Fermi level are averaged over about 0.1 eV, so beside a steep edge they take in its tail.", "The rest of the states lies in shells that aren't named, such as most elements' outer s, or in no orbital, as between the atoms. Most metals' empty p shells aren't projected on, so their neighbours' counts and shares take in part of that weight."], "values": {"filled_shells": {"Ga 4s": {"electrons_per_atom": 1.1, "centre_eV": -6.47, "lower_mark_eV": -10.1, "upper_mark_eV": -2.2}, "Ga 4p": {"electrons_per_atom": 2.1, "centre_eV": -3.48, "lower_mark_eV": -8.5, "upper_mark_eV": -0.7}}, "states_at_the_fermi_level_per_eV_per_atom": 0.18, "mean_states_per_eV_per_atom_in_ranges_from_the_fermi_level": {"−1.5 to 0 eV": 0.33, "−0.3 to 0 eV": 0.21, "0 to 0.3 eV": 0.18, "0 to 1.5 eV": 0.22}, "shares_at_the_fermi_level_percent": {"Ga 4p": 80, "Ga 4s": 17, "the rest": 3}, "states_at_the_fermi_level_per_eV_per_atom_of_its_element": {"Ga 4s": 0.039, "Ga 4p": 0.18}}, "structure": {"cell": {"a": 4.193, "c": 11.146}, "sites": [["Na", "2a", 0, 0, 0], ["Ga", "4d", 0, 0.5, 0.25], ["Ga", "4e", 0, 0, 0.3892]], "relaxed_in": "r²SCAN", "starting_structure": "a measured one from the Crystallography Open Database"}, "ground_state": {"method": "r²SCAN", "program": "our DFT code", "energy_above_hull_meV_per_atom": 0, "magnetic_order": "none"}, "notes_on_the_results": {"notes": ["Within 1.5 eV of the Fermi level the density of states, per eV and atom and averaged over about 0.1 eV, is highest (0.42) at the lower end of that range. Within 1.5 eV of the Fermi level it is lowest (0.17) at +0.05 eV."]}, "run_times": {"this_property": ["Our DFT code, r²SCAN single point with density of states (5 atoms, 9×9×9 k-mesh, 17×17×17 k-mesh for the density of states): 22 s on 4 vCPUs (AMD EPYC)."]}}